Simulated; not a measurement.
{"formula": "CuAlSeS", "space_group": "I2_12_12_1", "property": "point defect", "of": {"defect": "F on Se's site"}, "method": {"name": "HSE06 supercell at one k-point, with the atoms held where r²SCAN left them after a search in PBEsol, and corrected for its size", "program": "VASP 6.6.1, with our DFT code for the band gap and the permittivities, and pydefect 0.10.1 for the correction"}, "notes": ["Charges from +1 to −1 were calculated, in a supercell of 48 atoms whose images lie 10.2 Å apart. There, at one mean-value k-point, away from Γ, VASP relaxed eleven defect structures with PBEsol, and then, with r²SCAN, the best at each charge that the defect held. A relaxation stops, often at its first step in the second functional, once it is predicted to gain under 4 meV more in the first or 8 meV in the second, and that gain is counted. One that runs out of steps may have up to 50 meV left. The size correction (after Kumagai and Oba) uses a static permittivity of 8.3 to 8.6 by axis.", "Only the nearest neighbours are listed, so longer bonds may be left out.", "The remaining notes are on the crystal's structure and ground state.", "r²SCAN puts Cu's and Ag's filled d levels too high, so such a compound's gap is typically 0.6 to 1.1 eV too narrow, and can close."], "caution": "Some of these results are doubtful; see the notes after them.", "structure": {"cell": {"a": 5.447, "b": 5.436, "c": 10.765}, "sites": [["Cu", "4c", 0, 0.25, 0.1395], ["Al", "4c", 0, 0.25, 0.6297], ["Se", "4b", 0.25, 0.4978, 0], ["S", "4a", 0.2614, 0, 0.25]], "relaxed_in": "r²SCAN", "starting_structure": "a calculated one from the Materials Project"}, "values": {"host_band_gap_eV": 2.62, "stable_charges": [1, -1], "transition_levels": [{"charges": "+1/-1", "above_valence_band_eV": 1.73, "below_conduction_band_eV": 0.89}]}, "ground_state": {"method": "r²SCAN", "program": "our DFT code", "energy_above_hull_meV_per_atom": 9, "magnetic_order": "none"}, "notes_on_the_results": {"notes": ["VASP then ran HSE06 on three of the defect's structures and on the perfect cell, with the atoms held. Those are the states that were stable in r²SCAN or might become so, and the hybrid hasn't tested any other charge. The valence-band top is the perfect cell's highest level, moved by r²SCAN's step from its k-point to the true top, and the gap of 2.6 eV is HSE06's by our DFT code.", "As the Fermi level rises through the gap, the defect's charge goes from +1 to −1. (+1/−1) lies 1.73 eV above the valence-band top and 0.89 eV below the conduction-band bottom. It takes more than one electron at once (negative U), and there the charge 0 lies 0.38 eV higher.", "Counting from the valence-band top, the study from r²SCAN's energies, in the same gap, has (+1/−1) at 1.77 eV.", "At a charge of +1, it has 2 Al at 1.86 Å, where Se had 2 Al at 2.38 Å and 2 Cu at 2.43 Å (of which 2 Cu are now 3.60 Å away), and lies 0.9 Å off the site. At a charge of −1, it has 1 Al at 1.69 Å and 1 Cu at 2.59 Å, where Se had 2 Al at 2.38 Å and 2 Cu at 2.43 Å (of which 1 Cu is now 3.15 Å away and 1 Al is now 2.89 Å away), and lies 1.0 Å off the site, and one Cu atom has moved 1.0 Å off its site.", "Not every starting structure settled in the search for a distortion that traps an electron at a charge of +1, so a lower state at a charge of 0 may have been missed.", "HSE06 often makes so wide a gap too narrow, by a few tenths of an eV or, in the widest, by over 2 eV, so levels may lie further from one edge or both than is given, and one just inside the true gap may be missed."], "on_the_method": {"known_error": "Twenty donors' levels were 0.13 eV from measured ones on average, but the eight deeper than 0.1 eV were 0.3 off and the worst 1.2."}}, "run_times": {"this_property": ["Our DFT code, r²SCAN single point (8 atoms, 72 k-points): 6 s on 4 vCPUs (AMD EPYC 9R45).", "Our DFT code, HSE06 single point with band energies (8 atoms, 75 k-points, bands at 3 k-points): 55 s on 16 vCPUs (AMD EPYC).", "Our DFT code, r²SCAN single point with band energies (8 atoms, 128 k-points, bands at 4 k-points): 11 s on 4 vCPUs (AMD EPYC).", "Our DFT code, r²SCAN DFPT Γ-point phonons, permittivity and Born charges with their ground state (8 atoms, 96 k-points, further k-points of its own for the field's response): 32 s on 16 vCPUs (AMD EPYC).", "pydefect, finite-size charge corrections, 15 runs: 2 to 3 s each on 4 vCPUs, summing to 31 s.", "Its runs, timed or not, include those on the perfect crystal, and the semilocal search for the defect's structures."]}}